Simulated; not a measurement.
{"material": "6 layers of WSe₂, stacked as AbA CaC AbA BcB AbA BcB", "series": ["6 layers of WSe₂: the stacking changes"], "method": "Plane-wave PAW DFT in VASP, with static nuclei and a dipole correction, for a free-standing stack. It's relaxed in r²SCAN+rVV10 at 380 eV and 12×12 k-points, and again in each of rev-vdW-DF2, optB86b-vdW and LDA, on that method's own lattice. The lattice is the lone layer's. HSE06-D3(BJ) gives single points on the r²SCAN+rVV10 structures, at 350 eV and 6×6 k-points. Levels are generalised Kohn–Sham ones, on the mesh and the lines of symmetry, or for HSE06 on its mesh and at the main method's edges and valleys. Spin–orbit coupling is left out unless it's named, and starts with spin were tried in r²SCAN+rVV10. Each layer's type of structure is assumed, and it may never have been made in that form. The stacking is chosen, and keeps its threefold symmetry. It needn't be the lowest. The FFT grids are set by hand, so that compared runs share them, and VASP warns wherever one is under its accurate size.", "definitions": "A stacking's letters are its planes' sites from the bottom, with capitals for the anions and a space between layers. Two layers are parallel if the sites run the same way from the first plane of each to its second. The binding energy is against the layers alone on the same lattice, per area of one interface, and a spacing is between the facing planes of atoms. The potential's step is the electrostatic potential in the vacuum above less that below, and so is positive where the dipole points up. An electron's vacuum level is that much higher below than above. The polarisation is the dipole per area, which is ε₀ times the step. The moved electrons are those that cross the middle of a gap as the layers are put together.", "known_errors": ["Against measurements, r²SCAN+rVV10's mean absolute error, as a share of their mean, is 16% for the steps of BN's and four dichalcogenides' parallel stacks of 2 to 6 layers (chiefly Wang et al., arXiv:2108.07659, and Cao et al., arXiv:2407.20303; 14 values, mostly too low; 18% in changes between like cases, with 13 of 16 the right way; mark met); 0.3% for hexagonal layers' lattice constants, against their bulk crystals' (11 values, mostly too high; 2.2% in changes between like cases, with 53 of 53 the right way; mark met); 1.6% for the distances between layers' middles, against their bulk crystals' (13 values, mostly too high; 3.4% in changes between like cases, with 67 of 67 the right way; mark met). The marks are our own, and were set beforehand.", "r²SCAN+rVV10's steps are 10% off measured ones in bilayers and 20% in thicker stacks, for BN and dichalcogenides. It puts MoS₂'s above those of WS₂, MoSe₂ and WSe₂, where the one study of all four puts it lowest.", "The LDA has no long-range dispersion. Its binding energies in an early sample of bilayers differ from r²SCAN+rVV10's by 34% (144 cases, mostly below, and 50% at worst).", "Band edges and gaps weren't checked against measurements. These methods' gaps, HSE06's included, are usually under a free layer's quasiparticle gap."], "layers": [{"layer": "WSe₂", "structure": "trigonal prismatic (H)", "r²SCAN+rVV10": {"own_lattice_constant_A": 3.303, "strain_percent": 0.0, "size_of_its_own_step_V": 0.0}}], "each_layer_against_the_one_below": ["parallel", "parallel", "parallel", "parallel", "parallel"], "lattice_constant_A": {"r²SCAN+rVV10": 3.303, "rev-vdW-DF2": 3.299, "optB86b-vdW": 3.297, "LDA": 3.252}, "binding_energy_meV_per_A2": {"r²SCAN+rVV10": 21.92, "LDA": 12.43}, "spacings_from_the_bottom_A": {"r²SCAN+rVV10": [3.277, 3.267, 3.266, 3.266, 3.278], "rev-vdW-DF2": [3.184, 3.185, 3.184, 3.184, 3.185], "optB86b-vdW": [3.198, 3.198, 3.197, 3.197, 3.198], "LDA": [3.078, 3.087, 3.087, 3.087, 3.079]}, "potential's_step_mV": {"r²SCAN+rVV10": -48.9, "rev-vdW-DF2": -53.3, "optB86b-vdW": -50.6, "LDA": -65.5, "HSE06-D3(BJ)": -46.3}, "methods_agree_on_its_sign": "yes", "polarisation_pC_per_m": {"r²SCAN+rVV10": -0.433, "rev-vdW-DF2": -0.472, "optB86b-vdW": -0.448, "LDA": -0.58, "HSE06-D3(BJ)": -0.41}, "rise_of_the_mean_potential_at_the_atoms_from_each_layer_to_the_next_mV": {"r²SCAN+rVV10": [53.9, -47.8, -47.8, 46.5, -53.7], "rev-vdW-DF2": [61.0, -52.1, -51.5, 50.2, -60.9], "rev-vdW-DF2 with spin–orbit coupling": [59.9, -51.5, -50.9, 49.3, -59.9], "optB86b-vdW": [57.3, -49.4, -48.8, 47.6, -57.3], "LDA": [76.5, -64.0, -62.7, 61.1, -76.4], "HSE06": [51.4, -45.1, -45.1, 43.9, -51.3]}, "electrons_moved_up_across_each_gap_1e12_per_cm2": {"r²SCAN+rVV10": [-1.52, 1.48, 1.47, -1.5, 1.51]}, "gap_eV": {"r²SCAN+rVV10": 1.214, "rev-vdW-DF2": 1.024, "rev-vdW-DF2 with spin–orbit coupling": 0.87, "optB86b-vdW": 1.051, "LDA": 0.937, "HSE06": 1.606}, "valence_and_conduction_edges_against_the_vacuum_above_eV": {"r²SCAN+rVV10": [-5.086, -3.872], "rev-vdW-DF2": [-5.113, -4.088], "rev-vdW-DF2 with spin–orbit coupling": [-5.058, -4.189], "optB86b-vdW": [-5.075, -4.024], "LDA": [-5.101, -4.163], "HSE06": [-5.258, -3.652]}, "their_places": {"r²SCAN+rVV10": ["Γ, with 1%, 7%, 24%, 39%, 24% and 5% on the layers from the bottom", "0.56 of the way from Γ to K, with 10%, 33%, 29%, 16%, 10% and 2% on the layers from the bottom"], "rev-vdW-DF2 with spin–orbit coupling": ["Γ, with 1%, 6%, 23%, 40%, 25% and 5% on the layers from the bottom", "0.56 of the way from Γ to K, with 12%, 35%, 28%, 14%, 9% and 2% on the layers from the bottom"], "HSE06": ["Γ, with 1%, 8%, 25%, 38%, 23% and 5% on the layers from the bottom", "0.56 of the way from Γ to K, with 10%, 31%, 29%, 17%, 11% and 3% on the layers from the bottom"]}, "r²SCAN+rVV10_structure": {"cell_A": [[2.8606, -1.6516, 0.0], [2.8606, 1.6516, 0.0], [0.0, 0.0, 51.0]], "fractional_positions": {"Se": "0.0000 0.0000 0.1435; 0.0000 0.0000 0.2089; 0.6667 0.6667 0.2731; 0.6667 0.6667 0.3385; 0.0000 0.0000 0.4026; 0.0000 0.0000 0.4680; 0.3333 0.3333 0.5320; 0.3333 0.3333 0.5974; 0.0000 0.0000 0.6615; 0.0000 0.0000 0.7269; 0.3333 0.3333 0.7911; 0.3333 0.3333 0.8565", "W": "0.3333 0.3333 0.1762; 0.0000 0.0000 0.3058; 0.3333 0.3333 0.4353; 0.6667 0.6667 0.5647; 0.3333 0.3333 0.6942; 0.6667 0.6667 0.8238"}}, "run_times": ["r²SCAN+rVV10 relaxation in VASP, 3 runs (3 atoms): 64 to 159 s each on 8 vCPUs (AMD EPYC).", "r²SCAN+rVV10 relaxation in VASP (18 atoms): 1,078 s on 16 vCPUs (AMD EPYC).", "r²SCAN+rVV10 single point and bands in VASP (18 atoms): 359 s on 32 vCPUs (AMD EPYC).", "rev-vdW-DF2 relaxation in VASP, 2 runs (3 atoms): 74 to 81 s each on 8 vCPUs (AMD EPYC).", "rev-vdW-DF2 relaxation in VASP (18 atoms): 550 s on 16 vCPUs (AMD EPYC).", "rev-vdW-DF2 single point and bands in VASP (18 atoms): 116 s on 32 vCPUs (AMD EPYC).", "rev-vdW-DF2 single point and bands with spin–orbit coupling in VASP (18 atoms): 1,579 s on 32 vCPUs (AMD EPYC).", "optB86b-vdW relaxation in VASP, 2 runs (3 atoms): 79 to 81 s each on 8 vCPUs (AMD EPYC, Intel Xeon).", "optB86b-vdW relaxation in VASP (18 atoms): 423 s on 16 vCPUs (AMD EPYC).", "optB86b-vdW single point and bands in VASP (18 atoms): 211 s on 32 vCPUs (AMD EPYC).", "LDA relaxation in VASP, 2 runs (3 atoms): 29 to 35 s each on 8 vCPUs (AMD EPYC).", "LDA relaxation in VASP (18 atoms): 587 s on 16 vCPUs (AMD EPYC).", "LDA single point and bands in VASP (18 atoms): 150 s on 32 vCPUs (Intel Xeon).", "r²SCAN+rVV10 single points with spin in VASP (18 atoms): 1,922 s on 16 vCPUs (AMD EPYC).", "r²SCAN+rVV10 single points of the layers, together and alone, in VASP (18 atoms): 758 s on 16 vCPUs (AMD EPYC).", "HSE06-D3(BJ) single point in VASP (18 atoms): 1,899 s on 32 vCPUs (AMD EPYC)."]}